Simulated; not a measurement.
{"formula": "Y3Fe2Si3", "space_group": "Cmcm", "property": "altermagnetism and spin splitting", "method": {"name": "r²SCAN", "program": "dft", "known_error": "Its classing of a given order agreed with a second analysis for all 137 antiferromagnets in our tests, so it is as sure as the calculated order and structure."}, "notes": ["In the calculated order, spins are opposed in all of the Fe–Fe pairs at 3.15 Å and in none at 4.14 Å. The real crystal's pattern can be another.", "The remaining notes are on the crystal's structure and ground state.", "r²SCAN puts the magnetic metals Cr, Fe and Co too low in energy beside many of their compounds, so one that has been made can seem unstable, most of all where that element is among its competing phases.", "r²SCAN can give a metal moments that are too large, or that the real one lacks, and can choose the wrong order."], "values": {"is_altermagnet": false, "largest_spin_moment_within_a_sphere_μB": 2.36, "best_other_order_less_best_altermagnet_meV_per_magnetic_atom": -55}, "structure": {"cell": {"a": 4.136, "b": 10.543, "c": 13.854}, "sites": [["Y", "4c", 0, 0.1342, 0.25], ["Y", "8f", 0, 0.4192, 0.1137], ["Fe", "8f", 0, 0.285, 0.5816], ["Si", "4c", 0, 0.8277, 0.25], ["Si", "8f", 0, 0.1184, 0.0386]], "relaxed_in": "r²SCAN", "starting_structure": "a calculated one from the Materials Project"}, "ground_state": {"method": "r²SCAN", "program": "dft", "energy_above_hull_meV_per_atom": 39, "magnetic_order": "antiferromagnetic"}, "notes_on_the_results": {"notes": ["It isn't an altermagnet, since an inversion takes one spin's atoms to the other's, which makes the two spins' bands the same at every k-point. Of the orders that were searched, the best altermagnet lies 55 meV per Fe higher. That compares the best order of each sort on the structure and k-points of the search's rougher runs, and so leaves out what each gains by relaxing."]}}